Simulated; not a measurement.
{"formula": "Mg2ScCr3Se8", "space_group": "R-3m", "property": "infrared spectrum", "method": {"name": "r²SCAN, from the harmonic vibrations at Γ and the Born charges, with those charges from Berry phases, and with the electronic permittivity in PBEsol+U (U = 2.8 eV on Cr)", "program": "dft", "known_error": "In our tests of r²SCAN on 200 measured infrared and Raman lines of 41 crystals, half of the frequencies were within 1.6% and nine in ten within 7%, soft ones worst, but no intensity was compared with a measurement; none of those tests was on a magnet."}, "notes": ["By symmetry, the optical modes are 4A1g + 5Eg, seen in Raman spectra alone; 6A2u + 8Eu, seen in infrared spectra alone; and 2A1u + A2g, seen in neither.", "Only a few kinds of bond are examined in naming a mode's motion, so it may also stretch others.", "The lines are at their harmonic, transverse frequencies. Stability away from Γ wasn't calculated. Intensities are areas, averaged over directions and for a mole of the formula as it's written. A relative one has the largest as 100, and is null where symmetry forbids the line. Brackets give the direction of the field that is absorbed. Only the main shares of the kinetic energy are given.", "The remaining notes are on the crystal's structure and ground state.", "r²SCAN can choose the wrong magnetic order, or give one to a crystal that really has none."], "caution": "Some of these results are doubtful; see the notes after them.", "values": {"infrared_active_lines": 14, "strongest_line_cm-1": 287, "its_intensity_km_per_mol": 907, "total_intensity_km_per_mol": 4238, "highest_polar_longitudinal_frequency_cm-1": 310, "lines": [{"frequency_cm-1": 82, "symmetry": "Eu (⊥ c)", "relative_intensity": 0, "raman_active": false, "kinetic_energy": "Se 72%"}, {"frequency_cm-1": 88, "symmetry": "A1u", "relative_intensity": null, "raman_active": false, "kinetic_energy": "Se 77%, Cr 23%"}, {"frequency_cm-1": 91, "symmetry": "A2u (∥ c)", "relative_intensity": 0, "raman_active": false, "kinetic_energy": "Se 62%, Sc 18%, Mg 15%"}, {"frequency_cm-1": 95, "symmetry": "Eu (⊥ c)", "relative_intensity": 10, "raman_active": false, "kinetic_energy": "Se 68%"}, {"frequency_cm-1": 124, "symmetry": "A1g", "relative_intensity": null, "raman_active": true, "kinetic_energy": "Se 78%, Mg 22%"}, {"frequency_cm-1": 124, "symmetry": "Eg", "relative_intensity": null, "raman_active": true, "kinetic_energy": "Se 87%"}, {"frequency_cm-1": 131, "symmetry": "A2g", "relative_intensity": null, "raman_active": false, "kinetic_energy": "Se 100%"}, {"frequency_cm-1": 132, "symmetry": "Eu (⊥ c)", "relative_intensity": 1, "raman_active": false, "kinetic_energy": "Se 74%, Cr 19%"}, {"frequency_cm-1": 138, "symmetry": "Eg", "relative_intensity": null, "raman_active": true, "kinetic_energy": "Se 96%"}, {"frequency_cm-1": 142, "symmetry": "Eg", "relative_intensity": null, "raman_active": true, "kinetic_energy": "Se 98%"}, {"frequency_cm-1": 169, "symmetry": "Eg", "relative_intensity": null, "raman_active": true, "kinetic_energy": "Se 96%"}, {"frequency_cm-1": 177, "symmetry": "A1g", "relative_intensity": null, "raman_active": true, "kinetic_energy": "Se 96%"}, {"frequency_cm-1": 184, "symmetry": "A2u (∥ c)", "relative_intensity": 23, "raman_active": false, "kinetic_energy": "Se 83%"}, {"frequency_cm-1": 214, "symmetry": "Eu (⊥ c)", "relative_intensity": 7, "raman_active": false, "kinetic_energy": "Cr 42%, Se 31%, Sc 27%", "motion": "stretches Cr–Se"}, {"frequency_cm-1": 220, "symmetry": "A1g", "relative_intensity": null, "raman_active": true, "kinetic_energy": "Se 99%"}, {"frequency_cm-1": 223, "symmetry": "Eu (⊥ c)", "relative_intensity": 0, "raman_active": false, "kinetic_energy": "Cr 60%, Se 26%", "motion": "stretches Cr–Se"}, {"frequency_cm-1": 228, "symmetry": "A1u", "relative_intensity": null, "raman_active": false, "kinetic_energy": "Cr 77%, Se 23%", "motion": "stretches Cr–Se"}, {"frequency_cm-1": 237, "symmetry": "A2u (∥ c)", "relative_intensity": 72, "raman_active": false, "kinetic_energy": "Cr 37%, Se 32%, Sc 30%"}, {"frequency_cm-1": 238, "symmetry": "Eu (⊥ c)", "relative_intensity": 94, "raman_active": false, "kinetic_energy": "Cr 73%, Se 22%", "motion": "stretches Cr–Se"}, {"frequency_cm-1": 264, "symmetry": "A2u (∥ c)", "relative_intensity": 93, "raman_active": false, "kinetic_energy": "Mg 74%", "motion": "stretches Mg–Se"}, {"frequency_cm-1": 272, "symmetry": "A2u (∥ c)", "relative_intensity": 11, "raman_active": false, "kinetic_energy": "Cr 79%, Se 20%", "motion": "stretches Cr–Se"}, {"frequency_cm-1": 281, "symmetry": "A1g", "relative_intensity": null, "raman_active": true, "kinetic_energy": "Mg 73%, Se 27%", "motion": "stretches Mg–Se"}, {"frequency_cm-1": 284, "symmetry": "Eu (⊥ c)", "relative_intensity": 56, "raman_active": false, "kinetic_energy": "Mg 57%, Cr 32%", "motion": "stretches Mg–Se"}, {"frequency_cm-1": 286, "symmetry": "A2u (∥ c)", "relative_intensity": 0, "raman_active": false, "kinetic_energy": "Cr 50%, Sc 24%, Se 22%", "motion": "stretches Cr–Se"}, {"frequency_cm-1": 287, "symmetry": "Eu (⊥ c)", "relative_intensity": 100, "raman_active": false, "kinetic_energy": "Se 35%, Cr 31%, Mg 19%", "motion": "stretches Cr–Se and Mg–Se"}, {"frequency_cm-1": 296, "symmetry": "Eg", "relative_intensity": null, "raman_active": true, "kinetic_energy": "Mg 77%, Se 23%", "motion": "stretches Mg–Se"}]}, "structure": {"cell": {"a": 7.665, "c": 18.763}, "sites": [["Mg", "6c", 0, 0, 0.3758], ["Sc", "3a", 0, 0, 0], ["Cr", "9d", 0.5, 0, 0.5], ["Se", "6c", 0, 0, 0.2376], ["Se", "18h", 0.155, 0.845, 0.0915]], "relaxed_in": "r²SCAN", "starting_structure": "a calculated one, made by putting other elements into a structure from the Materials Project or the Crystallography Open Database and relaxing it with the learned potential PET-OMat"}, "ground_state": {"method": "r²SCAN", "program": "dft", "energy_above_hull_meV_per_atom": 21, "magnetic_order": "antiferromagnetic"}, "notes_on_the_results": {"notes": ["HSE06 gave no electronic permittivity. The response to a field didn't converge with the k-points of our usual mesh, and no finer one was run. So PBEsol stood in for HSE06, with a U of 2.8 eV on Cr. In our tests PBEsol+U's value was 8 to 34% above HSE06's in seven magnets, and 81% in one with a narrow gap, so it doesn't compare well with another crystal's in HSE06.", "The second strongest line, at 238 cm⁻¹, is 94% as strong as the strongest, so a small error could make them change places.", "The Born charges, as means over directions and each element's atoms, are 2.26 for Mg, 3.65 for Sc, 2.11 for Cr and −1.81 for Se. A line's dipole needn't follow from the mean Born charges, since their principal values run from 2.39 to 6.17 for Sc and from 1.14 to 3.62 for Cr.", "The remaining notes are on the crystal's structure and ground state.", "Without a U, the gap in r²SCAN of a compound with moments on an open d shell can be several times too narrow."]}, "run_times": {"this_property": ["r²SCAN finite-difference Γ-point phonons with their ground state (28 atoms, 36 k-points, spin-polarised): 12 min on 16 vCPUs (AMD EPYC).", "r²SCAN single point with Berry-phase polarisation, 12 runs (28 atoms, 4×4×4 k-mesh, spin-polarised): 31 to 91 s each on 16 vCPUs (AMD EPYC), summing to 13 min.", "HSE06 single point (28 atoms, 16 k-points, spin-polarised): 2.6 min on 16 vCPUs (AMD EPYC).", "HSE06 DFPT permittivity and Born charges with their ground state (28 atoms, 16 k-points, spin-polarised): 56 min on 32 vCPUs (AMD EPYC).", "PBEsol+U single point (28 atoms, 25 k-points, spin-polarised): 18 s on 4 vCPUs (Intel Xeon 6975P-C).", "PBEsol+U single point (28 atoms, 64 k-points, spin-polarised): 18 s on 16 vCPUs (AMD EPYC).", "PBEsol+U single point with band energies, 2 runs (28 atoms, 64 k-points, spin-polarised): 35 s (bands at 39 k-points) and 54 s (bands at 43 k-points) on 16 vCPUs (AMD EPYC).", "PBEsol+U DFPT permittivity and Born charges with their ground state (28 atoms, 32 k-points, further k-points of its own for the field's response, spin-polarised): 3.7 min on 16 vCPUs (AMD EPYC).", "Together these used 39 vCPU-hours."]}}